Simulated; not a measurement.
{"formula": "NaAsF6", "space_group": "Fm-3m", "property": "band gap", "method": {"name": "HSE06, without phonons or spin–orbit coupling, but for the values that name the coupling", "program": "dft"}, "notes": ["The remaining notes are on the crystal's structure and ground state.", "A real form can lie above another if it is made at high pressure or temperature. DFT can also misrank two forms, as r²SCAN puts rutile above anatase, and hcp Co above bcc."], "caution": "The crystal's structure or ground state is in some doubt; see the notes after the results.", "values": {"band_gap_eV": 8.11, "gap_type": "direct", "valence_top_at": "Γ", "conduction_bottom_at": "Γ", "least_direct_gap_eV": 8.11, "band_gap_with_spin_orbit_eV": 8.1}, "structure": {"cell": {"a": 8.009}, "sites": [["Na", "4a", 0, 0, 0], ["As", "4b", 0.5, 0.5, 0.5], ["F", "24e", 0.2833, 0, 0]], "relaxed_in": "r²SCAN", "starting_structure": "a calculated one from the Materials Project"}, "ground_state": {"method": "r²SCAN", "program": "dft", "energy_above_hull_meV_per_atom": 10, "band_gap_eV": 6.55, "magnetic_order": "none"}, "notes_on_the_results": {"notes": ["The gap with spin–orbit coupling is HSE06's, less the 0.01 eV that the coupling takes from the gap in r²SCAN on this structure.", "The remaining notes are on the crystal's structure and ground state.", "The crystal lies 10 meV per atom above another structure of this formula, one from the Materials Project in space group R-3."], "on_the_method": {"known_error": "In our tests on 19 halides to which it gave over 6 eV, HSE06 was 2 eV narrower than the measured gap on average."}}, "run_times": {"this_property": ["HSE06 single point (8 atoms, 4×4×4 k-mesh): 9 s on 16 vCPUs (AMD EPYC).", "r²SCAN+SOC single point with band energies (8 atoms, 4×4×4 k-mesh, with a search for the band edges over many further k-points): 5 s on 16 vCPUs (AMD EPYC).", "Together these used 3.7 vCPU-minutes.", "Of these, the runs added for a study of the band edges with spin–orbit coupling (methods run: r²SCAN+SOC) used 80 vCPU-seconds.", "A calculation may also rest on runs that weren't added for it."]}}